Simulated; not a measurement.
{"formula": "ZrTa2Ru2", "space_group": "Cmcm", "property": "electric field gradients and quadrupole couplings", "method": {"name": "r²SCAN", "program": "dft", "known_error": "In our tests on 74 crystals, 83 quadrupole couplings of various elements lay typically 10% from the measured ones, and within 25% four times in five, though small ones can be far off."}, "notes": ["The gradients are for atoms at rest. Vzz is the tensor's principal value of largest size. A coupling is the size of eQVzz/h, for the isotope's tabulated quadrupole moment Q (Stone, IAEA, INDC(NDS)-0833, 2021). A site's number counts its element's sites in the structure's order.", "Spin–orbit coupling is left out, which can move the gradients at and beside Ta. In our tests it moved some heavy elements' by next to nothing, and Bi's in Bi₂Se₃ by over half."], "caution": "Some of these results are doubtful; see the notes after them.", "structure": {"cell": {"a": 3.235, "b": 23.003, "c": 4.519}, "sites": [["Zr", "4c", 0, 0.1454, 0.25], ["Ta", "4c", 0, 0.7542, 0.25], ["Ta", "4c", 0, 0.9533, 0.25], ["Ru", "4c", 0, 0.3543, 0.25], ["Ru", "4c", 0, 0.5462, 0.25]], "relaxed_in": "r²SCAN", "starting_structure": "a calculated one from the Alexandria database"}, "values": {"sites": {"Zr": {"Vzz_1e21_V_per_m2": 1.81, "asymmetry": 0.65, "isotope": "91Zr", "quadrupole_coupling_size_MHz": 7.69, "highest_NQR_line_MHz": 2.16}, "Ta1": {"Vzz_1e21_V_per_m2": -11.4, "asymmetry": 0.96, "isotope": "181Ta", "quadrupole_coupling_size_MHz": 872, "highest_NQR_line_MHz": 168}, "Ta2": {"Vzz_1e21_V_per_m2": -2.12, "asymmetry": 0.45, "isotope": "181Ta", "quadrupole_coupling_size_MHz": 163, "highest_NQR_line_MHz": 34.1}, "Ru1": {"Vzz_1e21_V_per_m2": -3.71, "asymmetry": 0.25, "Vzz_axis": "along b", "isotope": "101Ru", "quadrupole_coupling_size_MHz": 41.3, "highest_NQR_line_MHz": 12.2}, "Ru2": {"Vzz_1e21_V_per_m2": -2.75, "asymmetry": 0.06, "Vzz_axis": "along c", "isotope": "101Ru", "quadrupole_coupling_size_MHz": 30.5, "highest_NQR_line_MHz": 9.16}}}, "ground_state": {"method": "r²SCAN", "program": "dft", "energy_above_hull_meV_per_atom": 92, "magnetic_order": "none"}, "notes_on_the_results": {"notes": ["By Löwdin's projections, Ru1's d orbitals hold 7.36 electrons, and dxy + dx²−y² − (dxz + dyz)/2 − dz² is +0.06, with z along the axis of Vzz; Ru2's d orbitals hold 7.36 electrons, and dxy + dx²−y² − (dxz + dyz)/2 − dz² is +0.04, with z along the axis of Vzz. These counts move charge from anions to cations, so they compare only between sites with like neighbours, and to about 0.03 electron. A positive imbalance makes Vzz more positive, but uneven p orbitals, which aren't counted, often outweigh it.", "At Zr, Ta1 and Ta2, a coarser mesh of k-points may change the gradient by up to a quarter, or by 0.04 × 10²¹ V/m² where it is small.", "Where the asymmetry is near 1, Vzz's sign and axis say little."]}, "run_times": {"this_property": ["r²SCAN single point with electric field gradients, 2 runs (10 atoms): 25 s (1,120 k-points) and 41 s (2,250 k-points) on 16 vCPUs (Intel Xeon).", "r²SCAN single point (10 atoms, 540 k-points): 47 s on 4 vCPUs (Intel Xeon).", "Together these used 21 vCPU-minutes."]}}